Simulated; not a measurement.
{"material": "amorphous SiO₂/largely crystalline HfO₂ with an oxide layer of Al, at 3.6×10¹⁴ cations/cm²", "family": "thinner and thicker dipole layers between amorphous silica and largely crystalline hafnia", "design": {"dopant": "Al", "codopant": null, "share": 50, "cations": 4}, "added_cations_1e14_per_cm2": {"Al": 3.63}, "method": "Learned potentials made this structure. NEP89 quenched the two films, and PET-MAD relaxed them, and then, with every mass set to 25 u, melted the middle of the stack at 5000 K, held it at 3200 K for 4.5 ps, cooled it to 1400 K in 9 ps and then to 100 K, and relaxed it. r²SCAN at 500 eV (PAW, Γ point, dipole correction) then relaxed it for up to 12 steps, towards 0.12 eV/Å. Atoms tagged 0 stayed where the potentials put them, and those tagged 2 moved as one body. The undoped stacks' and crystalline oxides' values were calculated beforehand in the DFT code, with the same PAW files. A threshold shift is the vacuum step of a blank, which is the same stack with a layer of HfO₂, less this stack's. The blank's layer has as many cations as this one. What HSE06 adds to the blank is taken from a blank with eight. No cell was tested for whether bonds still join the silica to the hafnia.", "check_against_measurements": "At this dose the method failed its check. With La, Al and Y, mean shifts from the blank were 0.165 V off, where predicting no shift gives 0.166, though the three came out in the measured order. From the stack with no layer, which wasn't the check's zero, they were 0.05 V off. The measured values were interpolated or scaled from other doses, and the other elements and quantities are unchecked at this one. Measured with Al alone, in other stacks: +40 mV for each 10¹⁴/cm² (Suarez-Segovia et al., IEEE Electron Device Letters), and +0.12 V for 0.56 nm of its oxide (Zheng et al., IEEE Transactions on Electron Devices, 2022).", "limits": "There is no silicon channel, gate metal or fixed charge, and the layer was put at the interface by hand. The potentials have no explicit long-range electrostatics. PET-MAD's energies favour large dipoles more than r²SCAN's do, so it probably exaggerates differences between layers. The slab's free faces can set its gap. The melt's height is fixed by an assumed volume for each oxide, which the added thickness mostly repeats.", "note": "This is one small glass. Its step scatters from glass to glass by 0.6 to 1.2 V, depending on the layer, so only the mean of many is a prediction. A state's shares are as the DFT code divides it among the atoms, and another division would give other shares.", "zero_of_the_shifts": "The blank only adds HfO₂ to HfO₂, which should shift nothing, yet its vacuum step lies 0.21 ± 0.05 V from that of the stack with no layer, for an unknown cause. So the zero of these shifts is unsure by about that much, and those from the blank were mostly more negative than the measured ones.", "threshold_shift_of_all_cells_V": {"mean": 0.254, "standard_error": 0.081, "cells": 128, "mean_from_the_stack_with_no_layer": 0.468}, "r2SCAN": {"vacuum_step_hafnia_less_silica_eV": -1.915, "slab_gap_eV": 4.137, "highest_filled_state_shares": {"O": 0.94, "Si": 0.03, "Hf": 0.02, "Al": 0.01}, "lowest_empty_state_shares": {"O": 0.4, "Si": 0.0, "Hf": 0.59, "Al": 0.01}, "threshold_shift_V": 0.833, "largest_force_left_eV_per_angstrom": 0.119, "dopants": {"Al": {"effective_coordination_number": 4.41, "oxygen_bond_angstrom": 1.808, "share_of_its_oxygens_on_Si": 0.33, "share_of_its_oxygens_on_Hf": 0.67}}, "Si_O_Si_bridges": 42, "oxygens_on_one_Si": 12, "O_O_bonds": 0}, "structure_from_the_learned_potentials": {"cell_angstrom": [10.5, 10.5, 27.0], "elements": "O O Si Si Si Si O Si O O O Si O O O O O O O O Si Si Si Si O O O O O O O Si O O O O O O Si O Si O O O Si Si Si Si O O Si Si Si O O O Si O O O O O O Si Si Si O O O O O O Hf O O O Hf O Hf O O Hf Hf O Hf O O O O Hf O Hf Hf O O O O O O O O O O O O O O O O Hf O O Hf Hf O Hf O O O O Hf Hf Hf O Hf Hf Hf Hf O O O O O O Hf O O O O Hf Hf O O Hf Al O Al O O O Al Al O O", "tags": "0100001111100111010100100100001000100110110110111110111110110001001100001121112222212221222111221122212121111112122221121212122112112221121121211111111111", "positions_angstrom": [[1.488, 1.186, 6.933], [3.976, 1.429, 10.059], [5.208, 3.607, 6.277], [2.001, 6.512, 8.498], [0.108, 1.765, 7.627], [2.524, 10.424, 6.707], [7.813, 0.985, 16.137], [9.588, 5.111, 12.833], [2.393, 2.905, 11.616], [3.99, 1.251, 12.742], [8.361, 4.523, 11.832], [10.142, 4.735, 7.927], [2.964, 9.984, 8.226], [10.126, 9.722, 9.879], [4.387, 9.344, 10.106], [8.384, 2.309, 10.522], [0.076, 7.246, 5.133], [0.165, 8.483, 16.232], [6.92, 10.474, 6.145], [5.577, 0.438, 14.715], [5.449, 0.636, 6.479], [6.545, 5.991, 6.418], [4.273, 5.466, 11.381], [3.738, 6.014, 6.142], [5.057, 3.62, 7.893], [6.736, 4.088, 9.941], [7.717, 6.801, 5.662], [5.443, 2.107, 5.8], [2.614, 6.814, 5.309], [1.752, 9.341, 5.775], [2.472, 7.338, 9.84], [5.653, 4.68, 8.956], [9.348, 0.839, 7.118], [1.266, 7.563, 7.502], [7.751, 10.428, 10.893], [9.539, 5.99, 7.107], [3.376, 6.123, 7.727], [4.786, 7.017, 11.21], [8.336, 7.568, 12.28], [9.103, 8.836, 6.248], [4.052, 0.886, 14.321], [0.325, 1.631, 9.237], [10.342, 3.314, 7.147], [4.958, 8.301, 14.115], [8.251, 3.868, 10.321], [9.23, 7.217, 6.062], [3.056, 1.505, 11.408], [8.428, 1.181, 11.679], [4.348, 4.977, 9.84], [9.217, 4.496, 9.232], [0.394, 0.549, 10.482], [4.172, 0.146, 9.104], [3.62, 8.074, 10.791], [7.113, 6.544, 12.752], [8.293, 7.982, 10.708], [2.982, 8.492, 12.25], [3.376, 8.534, 13.81], [7.96, 9.428, 8.342], [1.9, 0.37, 11.041], [10.03, 0.934, 11.814], [6.523, 4.466, 5.851], [3.907, 4.44, 5.714], [3.986, 0.092, 5.959], [8.514, 9.389, 9.895], [1.427, 7.761, 5.885], [8.323, 10.082, 6.916], [5.23, 4.422, 12.175], [2.869, 5.534, 12.111], [5.176, 6.732, 5.952], [1.083, 5.178, 8.538], [6.45, 5.825, 8.069], [5.37, 0.556, 8.099], [3.888, 1.45, 17.529], [2.294, 8.045, 17.681], [7.458, 4.254, 20.044], [8.074, 8.622, 13.491], [3.842, 6.701, 17.787], [9.262, 0.591, 18.206], [7.459, 8.035, 21.423], [0.464, 6.788, 19.842], [3.959, 4.26, 20.054], [5.709, 5.37, 20.328], [3.957, 8.038, 21.429], [9.217, 5.731, 18.168], [5.709, 0.126, 20.336], [0.459, 4.259, 20.054], [9.208, 1.489, 21.816], [5.818, 5.608, 18.206], [2.208, 1.494, 21.823], [3.958, 2.79, 21.447], [5.709, 1.491, 21.814], [0.404, 7.075, 17.721], [7.389, 7.219, 17.842], [2.983, 10.103, 14.332], [2.209, 9.186, 21.86], [2.209, 3.938, 21.867], [3.555, 1.854, 15.518], [0.431, 0.411, 16.156], [9.205, 3.934, 21.865], [0.462, 9.513, 20.044], [3.951, 1.541, 19.861], [7.574, 6.143, 16.185], [2.207, 6.744, 21.807], [2.153, 4.028, 14.465], [7.457, 1.536, 19.858], [5.985, 0.344, 18.106], [9.69, 6.7, 12.553], [9.058, 8.337, 18.049], [7.749, 1.613, 13.065], [6.729, 4.501, 13.329], [0.086, 3.248, 16.645], [3.947, 6.789, 19.843], [5.918, 4.425, 16.468], [0.461, 8.036, 21.428], [5.711, 9.182, 21.855], [2.209, 0.132, 20.341], [7.459, 9.509, 20.037], [2.115, 0.3, 18.164], [7.228, 8.843, 16.184], [3.957, 9.513, 20.044], [9.148, 9.846, 16.62], [0.458, 2.789, 21.448], [1.995, 4.325, 16.317], [9.21, 6.739, 21.796], [0.595, 1.646, 17.749], [9.209, 5.37, 20.328], [2.208, 5.376, 20.332], [6.666, 7.506, 14.534], [3.987, 10.035, 16.705], [5.712, 3.936, 21.866], [8.849, 4.754, 14.263], [5.499, 2.693, 17.476], [5.707, 6.742, 21.794], [0.46, 1.541, 19.861], [7.459, 2.787, 21.444], [2.362, 2.794, 17.681], [6.451, 3.154, 14.829], [9.207, 9.179, 21.853], [5.452, 8.025, 17.648], [9.194, 4.661, 16.357], [9.21, 0.126, 20.337], [3.945, 5.117, 16.517], [7.457, 6.783, 19.84], [2.015, 9.445, 16.21], [6.994, 1.467, 14.639], [7.808, 3.48, 17.222], [7.164, 1.814, 17.757], [0.341, 4.287, 12.439], [2.088, 5.609, 18.23], [0.462, 5.75, 16.202], [5.675, 9.616, 16.84], [2.02, 4.164, 12.733], [5.797, 5.613, 14.689], [2.53, 7.835, 14.983]]}, "structure_after_r2SCAN": {"cell_angstrom": [10.5, 10.5, 27.0], "elements": "O O Si Si Si Si O Si O O O Si O O O O O O O O Si Si Si Si O O O O O O O Si O O O O O O Si O Si O O O Si Si Si Si O O Si Si Si O O O Si O O O O O O Si Si Si O O O O O O Hf O O O Hf O Hf O O Hf Hf O Hf O O O O Hf O Hf Hf O O O O O O O O O O O O O O O O Hf O O Hf Hf O Hf O O O O Hf Hf Hf O Hf Hf Hf Hf O O O O O O Hf O O O O Hf Hf O O Hf Al O Al O O O Al Al O O", "tags": "0100001111100111010100100100001000100110110110111110111110110001001100001121112222212221222111221122212121111112122221121212122112112221121121211111111111", "positions_angstrom": [[1.488, 1.186, 6.933], [3.952, 1.473, 9.985], [5.208, 3.607, 6.277], [2.001, 6.512, 8.498], [0.108, 1.765, 7.627], [2.524, 10.424, 6.707], [7.778, 1.381, 15.933], [9.545, 5.0, 12.734], [2.412, 2.884, 11.64], [4.098, 1.211, 12.608], [8.308, 4.441, 11.755], [10.142, 4.735, 7.927], [2.964, 9.984, 8.226], [10.17, 9.77, 9.828], [4.32, 9.395, 10.187], [8.324, 2.222, 10.371], [0.076, 7.246, 5.133], [0.16, 8.88, 15.914], [6.92, 10.474, 6.145], [5.531, 0.623, 14.749], [5.449, 0.636, 6.479], [6.545, 5.991, 6.418], [4.085, 5.495, 11.285], [3.738, 6.014, 6.142], [5.057, 3.62, 7.893], [6.676, 4.066, 9.985], [7.717, 6.801, 5.662], [5.443, 2.107, 5.8], [2.614, 6.814, 5.309], [1.752, 9.341, 5.775], [2.433, 7.397, 9.82], [5.653, 4.68, 8.956], [9.348, 0.839, 7.118], [1.266, 7.563, 7.502], [7.774, 10.332, 10.88], [9.539, 5.99, 7.107], [3.376, 6.123, 7.727], [4.674, 7.024, 11.23], [8.504, 7.529, 12.097], [9.103, 8.836, 6.248], [3.997, 0.996, 14.198], [0.348, 1.685, 9.238], [10.342, 3.314, 7.147], [5.063, 8.619, 13.911], [8.211, 3.793, 10.248], [9.23, 7.217, 6.062], [3.074, 1.511, 11.348], [8.396, 1.151, 11.59], [4.322, 5.013, 9.774], [9.174, 4.479, 9.2], [0.405, 0.591, 10.463], [4.172, 0.146, 9.104], [3.532, 8.112, 10.831], [7.165, 6.657, 12.527], [8.463, 7.907, 10.53], [2.896, 8.443, 12.336], [3.453, 8.629, 13.841], [7.96, 9.428, 8.342], [1.901, 0.379, 11.037], [10.002, 0.968, 11.772], [6.523, 4.466, 5.851], [3.907, 4.44, 5.714], [3.986, 0.092, 5.959], [8.581, 9.374, 9.839], [1.427, 7.761, 5.885], [8.323, 10.082, 6.916], [4.966, 4.468, 12.172], [2.604, 5.557, 11.824], [5.176, 6.732, 5.952], [1.083, 5.178, 8.538], [6.45, 5.825, 8.069], [5.37, 0.556, 8.099], [3.824, 1.833, 17.295], [2.112, 8.536, 17.62], [7.369, 4.717, 19.743], [8.323, 8.64, 13.268], [3.714, 7.24, 17.348], [9.2, 1.0, 17.936], [7.37, 8.498, 21.122], [0.374, 7.251, 19.54], [3.87, 4.723, 19.752], [5.62, 5.834, 20.026], [3.868, 8.501, 21.127], [9.116, 6.166, 17.911], [5.62, 0.59, 20.034], [0.37, 4.722, 19.752], [9.119, 1.952, 21.514], [5.782, 6.066, 17.896], [2.118, 1.957, 21.522], [3.869, 3.253, 21.146], [5.62, 1.954, 21.512], [0.306, 7.488, 17.432], [7.318, 7.659, 17.54], [2.932, 10.2, 14.224], [2.12, 9.649, 21.558], [2.119, 4.402, 21.565], [3.429, 2.049, 15.26], [0.376, 0.83, 15.905], [9.116, 4.397, 21.564], [0.372, 9.976, 19.742], [3.862, 2.004, 19.559], [7.588, 6.577, 15.887], [2.118, 7.207, 21.505], [2.179, 4.333, 14.323], [7.368, 1.999, 19.557], [5.933, 0.74, 17.8], [9.779, 6.555, 12.353], [9.019, 8.766, 17.762], [7.656, 1.62, 12.924], [6.585, 4.709, 13.119], [0.007, 3.672, 16.422], [3.858, 7.252, 19.541], [5.806, 4.804, 16.259], [0.371, 8.499, 21.127], [5.622, 9.645, 21.554], [2.12, 0.595, 20.04], [7.37, 9.972, 19.736], [2.011, 0.725, 17.893], [7.257, 9.241, 15.854], [3.868, 9.976, 19.742], [9.115, 10.235, 16.341], [0.369, 3.252, 21.146], [1.9, 4.756, 16.125], [9.121, 7.202, 21.494], [0.497, 2.077, 17.47], [9.12, 5.833, 20.026], [2.119, 5.839, 20.031], [6.773, 7.757, 14.283], [3.913, 10.392, 16.593], [5.623, 4.399, 21.564], [8.713, 4.856, 14.134], [5.4, 3.086, 17.246], [5.618, 7.205, 21.492], [0.371, 2.004, 19.559], [7.369, 3.25, 21.142], [2.295, 3.186, 17.396], [6.294, 3.389, 14.605], [9.118, 9.642, 21.552], [5.413, 8.434, 17.204], [9.1, 5.042, 16.151], [9.121, 0.589, 20.035], [3.87, 5.479, 16.326], [7.368, 7.246, 19.538], [1.948, 9.902, 16.14], [6.905, 1.745, 14.469], [7.705, 3.872, 17.001], [7.094, 2.208, 17.523], [0.223, 4.045, 12.481], [1.989, 6.079, 17.909], [0.337, 6.154, 15.906], [5.648, 10.07, 16.416], [1.928, 4.191, 12.627], [5.763, 5.918, 14.468], [2.908, 7.986, 15.246]]}, "run_times": ["melt and quench of 2 cells with the learned potential PET-MAD, 64 runs (154 atoms): 1,910 to 7,190 s each on 4 vCPUs (AMD EPYC, Intel Xeon).", "r²SCAN relaxation, 128 runs (154 atoms): 103 to 840 s each on 16 vCPUs (AMD EPYC, Intel Xeon).", "HSE06 single point, 4 runs (154 atoms): 361 to 595 s each on 16 vCPUs (AMD EPYC)."]}